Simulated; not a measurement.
{"formula": "In2GeTe", "space_group": "I-42d", "property": "phonon spectrum", "method": {"name": "harmonic phonons by finite displacements in r²SCAN+rVV10", "program": "The DFT code for the forces and phonopy 4.13 for the interpolation, with our own scripts for the force constants and sums", "known_error": "In our tests of r²SCAN on insulators without moments, the highest optical frequency at Γ, without any longitudinal shift, was typically 1.3% from the measured one (91 crystals) and the entropy at 298 K 1.2% (62), with nine in ten within about 6 and 4%, but one soft polar mode was 30% too low."}, "notes": ["The force constants are from frozen waves at 4 distinct wavevectors, on a superlattice that is at least 12 Å across.", "The band gap in r²SCAN+rVV10 is too small for Born charges, so the LO–TO splitting is left out near Γ, and the top of each band of modes may be too low. So may the highest frequency, and any gap between the bands may be too wide or not be real.", "The sums over the modes are given whether or not the crystal survives to each temperature, and leave out anharmonicity and thermal expansion.", "An instability between the calculated wavevectors could be missed, as could a weak one to a uniform strain.", "The Debye temperature is that of a Debye spectrum with the same mean frequency, and can lie far from the usual one, which rests on the sound waves.", "The dispersion's lines are in the reciprocal axes of the conventional cell, and run from Γ up to the wave that doubles the primitive cell. A point with * is interpolated, which is least sure for the lowest branches, and can make a real mode imaginary. Without the LO–TO splitting, its longitudinal modes may be too low at ζ = 0, and any interpolated point is less sure.", "Wavevectors q are in the reciprocal axes of the conventional cell.", "The values leave out spin–orbit coupling.", "The remaining notes are on the crystal's structure and ground state.", "The ground state's two gaps alone don't show whether spin–orbit coupling has inverted the bands.", "With spin–orbit coupling a gap in r²SCAN+rVV10 is usually too narrow, unless the bands are inverted, so it needn't be nearer the real one than the gap without."], "caution": "Some of these results are doubtful; see the notes after them.", "values": {"has_imaginary_modes": false, "highest_frequency_cm-1": 247, "optical_frequencies_at_gamma_cm-1": [39, 39, 56, 56, 63, 66, 122, 122, 122, 124, 126, 129, 134, 134, 166, 198, 198, 217, 236, 236, 247], "frequencies_at_zone_boundary_cm-1": {"q = (1/2, 1/2, 0)": [31, 31, 35, 35, 43, 43, 61, 61, 103, 103, 122, 122, 130, 130, 134, 134, 147, 147, 207, 207, 221, 221, 243, 243], "q = (0, 0, 1)": [34, 34, 40, 40, 43, 43, 47, 47, 86, 86, 129, 129, 130, 130, 136, 136, 153, 153, 201, 201, 230, 230, 240, 240], "q = (1/2, 0, 1/2)": [37, 42, 46, 50, 50, 54, 63, 66, 88, 91, 109, 113, 122, 130, 130, 132, 151, 156, 201, 208, 221, 232, 234, 243]}, "dispersion_cm-1": {"(ζ, 0, 0)": {"ζ = 0": [0, 0, 0, 39, 39, 56, 56, 63, 66, 122, 122, 122, 124, 126, 129, 134, 134, 166, 198, 198, 217, 236, 236, 247], "ζ = 1/4*": [22, 30, 40, 44, 48, 50, 54, 63, 66, 113, 115, 120, 124, 126, 130, 135, 144, 158, 199, 204, 216, 235, 235, 246], "ζ = 1/2*": [40, 42, 43, 46, 48, 57, 64, 65, 83, 99, 101, 119, 122, 127, 133, 133, 150, 155, 201, 214, 215, 233, 236, 243], "ζ = 3/4*": [39, 42, 43, 47, 47, 48, 50, 55, 87, 88, 115, 124, 128, 130, 131, 136, 150, 155, 201, 207, 224, 231, 238, 241], "ζ = 1": [34, 34, 40, 40, 43, 43, 47, 47, 86, 86, 129, 129, 130, 130, 136, 136, 153, 153, 201, 201, 230, 230, 240, 240]}, "(ζ, ζ, 0)": {"ζ = 0": [0, 0, 0, 39, 39, 56, 56, 63, 66, 122, 122, 122, 124, 126, 129, 134, 134, 166, 198, 198, 217, 236, 236, 247], "ζ = 1/8*": [17, 17, 33, 39, 46, 52, 53, 63, 66, 118, 118, 121, 126, 126, 129, 135, 139, 162, 199, 201, 216, 235, 236, 246], "ζ = 1/4*": [30, 33, 40, 44, 46, 56, 59, 60, 63, 115, 117, 119, 126, 127, 130, 135, 146, 154, 201, 206, 215, 232, 238, 245], "ζ = 3/8*": [35, 35, 38, 38, 44, 46, 55, 62, 86, 113, 119, 120, 128, 129, 132, 135, 148, 149, 203, 211, 214, 227, 240, 244], "ζ = 1/2": [31, 31, 35, 35, 43, 43, 61, 61, 103, 103, 122, 122, 130, 130, 134, 134, 147, 147, 207, 207, 221, 221, 243, 243]}, "(0, 0, ζ)": {"ζ = 0": [0, 0, 0, 39, 39, 56, 56, 63, 66, 122, 122, 122, 124, 126, 129, 134, 134, 166, 198, 198, 217, 236, 236, 247], "ζ = 1/4*": [9, 9, 23, 40, 40, 55, 55, 61, 61, 120, 123, 123, 127, 127, 133, 134, 134, 164, 198, 198, 220, 235, 235, 247], "ζ = 1/2*": [19, 19, 41, 41, 44, 52, 52, 53, 55, 113, 125, 125, 130, 132, 133, 133, 141, 159, 199, 199, 227, 233, 233, 246], "ζ = 3/4*": [29, 29, 40, 40, 43, 48, 49, 49, 67, 101, 127, 127, 131, 131, 134, 135, 148, 155, 200, 200, 231, 231, 234, 244], "ζ = 1": [34, 34, 40, 40, 43, 43, 47, 47, 86, 86, 129, 129, 130, 130, 136, 136, 153, 153, 201, 201, 230, 230, 240, 240]}}, "density_of_states": {"bin_width_cm-1": 20, "percent_of_modes": [0, 9, 21, 5, 3, 11, 18, 8, 0, 1, 10, 10, 5]}, "mean_frequency_cm-1": 123, "mean_frequency_by_element_cm-1": {"In": 108, "Ge": 173, "Te": 101}, "debye_temperature_of_the_mean_frequency_K": 236, "widest_gap_cm-1": 32, "branch_groups": [{"branches": 18, "range_cm-1": [0, 166], "kinetic_energy_percent": {"In": 56, "Te": 33, "Ge": 10}}, {"branches": 6, "range_cm-1": [198, 247], "kinetic_energy_percent": {"Ge": 69, "In": 31}}], "zero_point_energy_meV_per_atom": 22.9, "vibrational_free_energy_meV_per_atom": {"50 K": 21, "100 K": 14, "200 K": -14, "298 K": -53, "600 K": -218, "1000 K": -497}, "vibrational_entropy_J_per_K_mol_atoms": {"50 K": 8.5, "100 K": 19.1, "200 K": 33.8, "298 K": 43.2, "600 K": 60.3, "1000 K": 73.0}, "isochoric_heat_capacity_J_per_K_mol_atoms": {"50 K": 11.6, "100 K": 18.8, "200 K": 23.0, "298 K": 24.0, "600 K": 24.7, "1000 K": 24.9}, "isochoric_specific_heat_at_298_K_J_per_g_K": 0.224, "mean_on_site_force_constant_N_per_m": {"In": 108, "Ge": 153, "Te": 89}, "rms_displacement_along_one_axis_at_298_K_Å": {"In": 0.132, "Ge": 0.123, "Te": 0.116}, "rms_displacement_along_one_axis_at_0_K_Å": {"In": 0.045, "Ge": 0.046, "Te": 0.041}, "rms_displacement_by_axis_at_298_K_Å": {"In": {"c": 0.131, "perpendicular to c": 0.132}, "Ge": {"c": 0.12, "perpendicular to c": 0.124}, "Te": {"c": 0.118, "perpendicular to c": 0.116}}}, "structure": {"cell": {"a": 6.358, "c": 12.747}, "sites": [["In", "8d", 0.206, 0.25, 0.125], ["Ge", "4a", 0, 0, 0], ["Te", "4b", 0, 0, 0.5]], "relaxed_in": "r²SCAN+rVV10", "starting_structure": "a calculated one from the Alexandria database"}, "ground_state": {"method": "r²SCAN+rVV10", "program": "dft", "energy_above_hull_meV_per_atom": 6, "magnetic_order": "none"}, "notes_on_the_results": {"notes": ["With so small a gap the electrons are smeared by 0.15 eV, as a metal's are, which can put some of them across it.", "The zone's boundary is listed only where a wave doubles the cell. The softest mode there has 59% of its kinetic energy on In, 27% on Te and 14% on Ge, and moves the atoms mostly perpendicular to c.", "The remaining notes are on the crystal's structure and ground state.", "In r²SCAN+rVV10, a gap as narrow as this crystal's is often half the real one, or less."]}, "run_times": {"this_property": ["r²SCAN+rVV10 single point, 16 runs: from 45 s (8 atoms, 8×8×8 k-mesh) to 10 min (16 atoms, 256 k-points) on 4 vCPUs, summing to 60 min.", "r²SCAN+rVV10 single point, 8 runs: from 26 s (8 atoms, 8×8×8 k-mesh) to 1.8 min (16 atoms, 256 k-points) on 16 vCPUs, summing to 8.2 min.", "r²SCAN+rVV10 single point, 7 runs: from 4 s (8 atoms, 8×8×8 k-mesh) to 6 s (16 atoms, 256 k-points) on one H100 GPU, summing to 33 s.", "phonopy, phonon spectrum and thermal properties from given force constants (8 atoms): 2 s on 4 vCPUs (AMD EPYC).", "phonopy, phonon density of states from given force constants (8 atoms): 2 s on 4 vCPUs (AMD EPYC).", "phonopy, phonon dispersion from given force constants (8 atoms): 2 s on 4 vCPUs (AMD EPYC).", "Together these used 6.2 vCPU-hours and 33 s of an H100."]}}